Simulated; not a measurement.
{"formula": "CaSb3O4Br3", "space_group": "I4mm", "property": "spin–orbit splittings at the band edges", "method": {"name": "r²SCAN with spin–orbit coupling", "program": "dft", "known_error": "In our tests on 11 semiconductors with no atom heavier than tellurium, r²SCAN's split-off energies were typically 5% under the measured ones (in Carrier and Wei, arXiv:cond-mat/0403409), while its gaps are usually too narrow, and its spin splittings have had only one test against measurement (Sakano et al., arXiv:1205.3005)."}, "notes": ["The bands, and so the gap, were made self-consistent with spin–orbit coupling, with no atom moved.", "Coordinates of k are in the reciprocal axes of the conventional cell.", "The remaining notes are on the crystal's structure and ground state.", "The gap in r²SCAN+rVV10 is typically 20 to 30% too narrow, by our tests."], "structure": {"cell": {"a": 3.795, "c": 29.187}, "sites": [["Ca", "2a", 0, 0, 0], ["Sb", "2a", 0, 0, 0.2756], ["Sb", "2a", 0, 0, 0.4215], ["Sb", "2a", 0, 0, 0.6926], ["O", "4b", 0, 0.5, 0.2354], ["O", "4b", 0, 0.5, 0.4524], ["Br", "2a", 0, 0, 0.1419], ["Br", "2a", 0, 0, 0.5505], ["Br", "2a", 0, 0, 0.8313]], "relaxed_in": "r²SCAN+rVV10", "starting_structure": "a calculated one, made by putting other elements into a structure from the Materials Project or the Crystallography Open Database and relaxing it with the learned potential PET-OMat"}, "values": {"r²SCAN_gap_without_the_coupling_eV": 1.18, "r²SCAN_gap_with_the_coupling_eV": 1.15, "valence_top_at": "near k = (0.5, 0, 0)", "conduction_bottom_at": "zone-boundary point k = (0, 0, 1)", "valence_spin_splitting_meV": 0, "valence_spin_splitting_coefficient_α_eV_Å": "under 0.05", "conduction_spin_splitting_meV": 0, "conduction_spin_splitting_coefficient_α_eV_Å": "under 0.05"}, "ground_state": {"method": "r²SCAN+rVV10", "program": "dft", "energy_above_hull_meV_per_atom": 36, "magnetic_order": "none"}, "notes_on_the_results": {"notes": ["Without the coupling, neither edge is a threefold level that lies clear of the other bands, so no split-off energy is given.", "Spins at the valence edge: the band's two branches lie within 1 meV of each other. Near the zone-boundary point k = (0.5, 0, 0.5) they have no splitting that is linear in k, or one with a coefficient under 0.05 eV Å. The fit gives about 0.012, which is too small to be resolved here.", "Spins at the conduction edge: the band's two branches lie within 1 meV of each other. Near the zone-boundary point k = (0, 0, 1) they have no splitting that is linear in k, or one with a coefficient under 0.05 eV Å. The fit gives about 0.040, which is too small to be resolved here."]}, "run_times": {"this_property": ["r²SCAN single point, 2 runs (11 atoms): 12 s (49 k-points) and 23 s (200 k-points) on 4 vCPUs (Intel Xeon).", "r²SCAN single point with band energies, 2 runs (11 atoms, 49 k-points): 17 s (bands at 19 k-points) and 28 s (bands at 44 k-points) on 4 vCPUs (Intel Xeon).", "r²SCAN+SOC single point with band energies (11 atoms, 49 k-points, with a search for the band edges over many further k-points): 31 s on 16 vCPUs (Intel Xeon).", "Together these used 14 vCPU-minutes."]}}